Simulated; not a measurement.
{"formula": "Ba2MnZrSe5", "space_group": "Cmc2_1", "property": "altermagnetism and spin splitting", "method": {"name": "r²SCAN+rVV10", "program": "dft", "known_error": "Its classing of a given order agreed with a second analysis for all 137 antiferromagnets in our tests, so it is as sure as the calculated order and structure."}, "notes": ["The remaining notes are on the crystal's structure and ground state.", "Without a U, the gap in r²SCAN+rVV10 of a compound with moments on an open d shell can be several times too narrow.", "r²SCAN+rVV10 can choose the wrong magnetic order, or give one to a crystal that really has none."], "values": {"is_altermagnet": false, "largest_spin_moment_within_a_sphere_μB": 4.13, "best_other_order_less_best_altermagnet_meV_per_magnetic_atom": -34}, "structure": {"cell": {"a": 4.17, "b": 18.48, "c": 13.121}, "sites": [["Ba", "4a", 0, 0.1116, 0], ["Ba", "4a", 0, 0.127, 0.374], ["Mn", "4a", 0, 0.4389, 0.2429], ["Zr", "4a", 0, 0.2073, 0.6682], ["Se", "4a", 0, 0.0603, 0.6372], ["Se", "4a", 0, 0.2873, 0.0334], ["Se", "4a", 0, 0.3059, 0.3102], ["Se", "4a", 0, 0.3483, 0.6835], ["Se", "4a", 0, 0.5007, 0.4077]], "relaxed_in": "r²SCAN+rVV10", "starting_structure": "a calculated one from the Alexandria database"}, "ground_state": {"method": "r²SCAN+rVV10", "program": "dft", "energy_above_hull_meV_per_atom": 27, "magnetic_order": "antiferromagnetic"}, "notes_on_the_results": {"notes": ["In the calculated order, spins are opposed in all of the Mn–Mn pairs at 4.17 Å. The real crystal's pattern can be another.", "It isn't an altermagnet, since a translation takes one spin's atoms to the other's, which makes the two spins' bands the same at every k-point. Of the orders that were searched, the best altermagnet lies 34 meV per Mn higher. That compares the best order of each sort on the structure and k-points of the search's rougher runs, and so leaves out what each gains by relaxing."]}}